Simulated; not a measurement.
{"formula": "Ni2PtIn", "space_group": "I-4m2", "property": "magnetic ground state among collinear orders", "method": {"name": "r²SCAN", "program": "dft", "known_error": "On metals of V to Ni other than oxides and halides in our tests, it told rightly whether a magnet has a net moment or is an antiferromagnet in 82 of 96, made strong magnets' net moments 14% too large on average, and gave moments to 13 of 22 that have no magnetic order. Its competing phases and elements may have used any of our builds. Put on one zero, their energies agreed within 0.13 meV per atom in nine of ten, but about one magnetic run in fifty ended in another state."}, "notes": ["The moments are spins alone, and a site's is that within a sphere whose radius is about 0.4 of its atom's shortest bond.", "A label such as Ni1 counts that element's sites, in the structure's order.", "The values with spin–orbit coupling rest on a further run, with no atom moved and the spins started along c. All the others leave it out.", "Moments that are too large can reverse the polarisation's sign, as they do in iron.", "In our tests r²SCAN made most magnetic metals' net moments too large, a few by over half. A weak moment can be several times too large, and even a large one may not be real."], "caution": "Some of these results are doubtful; see the notes after them.", "structure": {"cell": {"a": 3.851, "c": 7.562}, "sites": [["Ni", "2a", 0, 0, 0], ["Ni", "2c", 0, 0.5, 0.25], ["Pt", "2b", 0, 0, 0.5], ["In", "2d", 0, 0.5, 0.75]], "relaxed_in": "r²SCAN", "starting_structure": "a calculated one from the Alexandria database"}, "values": {"magnetic_order": "ferromagnetic", "kind_of_order_is_decided_in_this_method": false, "net_moment_μB_per_formula_unit": 1.0, "magnetisation_T": 0.21, "site_moments_μB": {"Ni1": 0.4, "Ni2": 0.61, "Pt": 0.1}, "with_spin_orbit": {"sizes_of_spin_moments_μB": {"Ni": {"from": 0.38, "to": 0.59}}, "net_spin_moment_μB_per_formula_unit": 0.96}, "without_it_on_the_same_k_points": {"sizes_of_spin_moments_μB": {"Ni": {"from": 0.4, "to": 0.61}}, "net_spin_moment_μB_per_formula_unit": 0.99}, "list_of_orders": [{"order": "parallel spins with another filling of the orbitals", "energy_meV_per_magnetic_atom": -5.5}, {"order": "parallel spins", "energy_meV_per_magnetic_atom": 0}, {"order": "spins opposed in 1/4 of the Ni1–Ni2 pairs at 2.70 Å, half of the Ni2–Ni2 pairs at 3.85 Å and 1/4 of the Ni1–Ni2 pairs at 6.00 Å", "energy_meV_per_magnetic_atom": 4.1}]}, "ground_state": {"method": "r²SCAN", "program": "dft", "energy_above_hull_meV_per_atom": 110}, "notes_on_the_results": {"notes": ["By their coarse meshes of k-points, the list's energies can be several meV off.", "The polarisation is averaged over about 0.1 eV, and is negative since it favours the minority spin.", "Another structure of this formula, one built by analogy with a form of Ni₂PtGa, in space group P4/mmm, lies 25 meV per atom below the crystal.", "The magnetic order is undecided, since the lowest states are too close to rank with confidence. One of them has opposed spins and no net moment, and the values are for another.", "This is the lowest state found from 11 collinear starts. The list's distances and energies, per Ni, are from rougher runs with fewer k-points, on the structure relaxed from parallel spins. With the two compared states relaxed and with the full k-points, the best other state (spins opposed in 1/4 of the Ni1–Ni2 pairs at 2.70 Å, half of Ni2–Ni2 at 3.85 Å and 3/4 of Ni1–Ni2 at 6.00 Å) lies 2.6 meV per Ni higher. The list leaves out further states, from +5.0 up."]}}